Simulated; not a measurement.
{"series": "Rh(cod)* (cod is 1,5-cyclooctadiene, C8H12), on the clean faces of conductors", "what_changes": "the face", "about": "These values are gathered from the members' own records, and the series may have further members that aren't given here. A pair of members is compared in the methods that have both. The methods disagree on it if two put it in opposite orders, each by more than any stated margin, and it's otherwise too close to tell if one is within that margin. Signs are counted likewise. A percentage is null where the mean size is within the margin. Agreement between methods doesn't show that they're right.", "quantities": [{"quantity": "the energy of Rh(solid) + 8 CH4(g) → Rh(cod)* + 10 H2(g), in eV", "methods_and_checks": ["Plane-wave PAW DFT. rev-vdW-DF2 made the structures and vibrations, from starts that learned potentials proposed, and r²SCAN+rVV10, optB88-vdW and RPBE are single points on those structures. optB88-vdW is close kin to rev-vdW-DF2, so their agreement shows little, and RPBE has no dispersion, so it binds large fragments too weakly. A star marks what is adsorbed. Each fragment is alone in its cell on a clean face, where a film that grows is crowded and rough. Energies are electronic, with no zero-point energy unless they say so. Against 9 binding energies of H, O and small molecules on Ru, Rh and Ir, derived from measurements, the mean absolute error was 0.33 eV (29% of the mean size) in rev-vdW-DF2, 0.49 (43%) in r²SCAN+rVV10, 0.33 (29%) in optB88-vdW and 0.29 (25%) in RPBE. In rev-vdW-DF2, all of them were too strong. RPBE's error is mostly that of NH₃ and two alkanes, which it binds too weakly or not at all. In rev-vdW-DF2, 7 differences between them of over 0.2 eV (0.61 on average) were 25% off, and 100% had the right sign. So rev-vdW-DF2 missed our pass mark (0.2 eV and 25%, with differences under 50% off and 85% right in sign). Trends between faces are barely tested. No measured case had a halogen, a precursor or a large ligand, or was on Mo or a compound. In all 26 whole reactions that were checked against tabulated enthalpies (of metal halides, carbonyls and RuO₄), all four methods put the way from the gaseous precursor to the film too far uphill, by a mean 1.6 to 1.9 eV a molecule (47% to 57% of the mean size). Their spread doesn't show this error, and how it's shared among the steps is unknown."], "members": [{"member": "Rh(100)", "rev-vdW-DF2": 6.27, "r²SCAN+rVV10": 6.97, "optB88-vdW": 6.17, "RPBE": 8.6}, {"member": "Rh(111)", "rev-vdW-DF2": 6.74, "r²SCAN+rVV10": 7.48, "optB88-vdW": 6.62, "RPBE": 9.04}, {"member": "Rh(211)", "rev-vdW-DF2": 5.67, "r²SCAN+rVV10": 6.27, "optB88-vdW": 5.63, "RPBE": 8.41}], "agreement": {"margin": 0.05, "all methods but RPBE": {"on_each_member's_sign": {"agree": 3, "disagree": 0}, "on_each_pair's_order": {"agree": 3, "disagree": 0}}, "all methods": {"on_each_member's_sign": {"agree": 3, "disagree": 0}, "on_each_pair's_order": {"agree": 3, "disagree": 0}}, "r²SCAN+rVV10 against rev-vdW-DF2": {"on_each_member's_sign": {"agree": 3, "disagree": 0}, "on_each_pair's_order": {"agree": 3, "disagree": 0}, "mean_difference": 0.68, "mean_absolute_difference_as_percent_of_the_mean_size": 10.9, "mean_absolute_difference_in_changes_between_members_as_percent_of_their_mean_size": 13.1}, "optB88-vdW against rev-vdW-DF2": {"on_each_member's_sign": {"agree": 3, "disagree": 0}, "on_each_pair's_order": {"agree": 3, "disagree": 0}, "mean_difference": -0.0867, "mean_absolute_difference_as_percent_of_the_mean_size": 1.4, "mean_absolute_difference_in_changes_between_members_as_percent_of_their_mean_size": 7.5}, "RPBE against rev-vdW-DF2": {"on_each_member's_sign": {"agree": 3, "disagree": 0}, "on_each_pair's_order": {"agree": 3, "disagree": 0}, "mean_difference": 2.46, "mean_absolute_difference_as_percent_of_the_mean_size": 39.5, "mean_absolute_difference_in_changes_between_members_as_percent_of_their_mean_size": 41.1}}}]}